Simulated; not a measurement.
{"formula": "La3Co4", "space_group": "Immm", "property": "electric field gradients and quadrupole couplings", "method": {"name": "r²SCAN", "program": "dft", "known_error": "In our tests on 74 crystals, none a known magnet or with a U, 83 quadrupole couplings lay typically 10% from the measured ones, but small ones can be far off, and in four salts with nearly degenerate d orbitals Fe's Mössbauer splittings were mostly 1.6 to 3 times too large."}, "notes": ["The gradients are for atoms at rest. Vzz is the tensor's principal value of largest size. A coupling is the size of eQVzz/h, for the isotope's tabulated quadrupole moment Q (Stone, IAEA, INDC(NDS)-0833, 2021). A site's number counts its element's sites in the structure's order.", "The gradients are those of the magnetic state, whose order, uneven filling of the orbitals or slight distortion can give a site a gradient or an asymmetry that the structure's symmetry forbids. Where it makes a site's atoms differ, the largest is given. An NQR line leaves out the hyperfine field of that order, which would split it.", "The remaining notes are on the crystal's structure and ground state.", "r²SCAN puts the magnetic metals Cr, Fe and Co too low in energy beside many of their compounds, so one that has been made can seem unstable, most of all where that element is among its competing phases.", "r²SCAN can give a metal moments that are too large, or that the real one lacks, and can choose the wrong order."], "caution": "Some of these results are doubtful; see the notes after them.", "structure": {"cell": {"a": 4.017, "b": 4.379, "c": 17.447}, "sites": [["La", "2a", 0, 0, 0], ["La", "4j", 0.5, 0, 0.186], ["Co", "4i", 0, 0, 0.4333], ["Co", "4j", 0.5, 0, 0.3709]], "relaxed_in": "r²SCAN", "starting_structure": "a calculated one from the Alexandria database"}, "values": {"sites": {"La1": {"Vzz_1e21_V_per_m2": -10.9, "asymmetry": 0.17, "isotope": "139La", "quadrupole_coupling_size_MHz": 54.3, "highest_NQR_line_MHz": 11.6}, "La2": {"Vzz_1e21_V_per_m2": -5.19, "asymmetry": 0.14, "isotope": "139La", "quadrupole_coupling_size_MHz": 25.9, "highest_NQR_line_MHz": 5.53}, "Co1": {"Vzz_1e21_V_per_m2": 4.14, "asymmetry": 0.24, "Vzz_axis": "at 86° to its shortest bond (to Co)", "isotope": "59Co", "quadrupole_coupling_size_MHz": 42.0, "highest_NQR_line_MHz": 8.95}, "Co2": {"Vzz_1e21_V_per_m2": -3.15, "asymmetry": 0.62, "Vzz_axis": "at 62° to its shortest bond (to Co)", "isotope": "59Co", "quadrupole_coupling_size_MHz": 32.0, "highest_NQR_line_MHz": 6.58}}}, "ground_state": {"method": "r²SCAN", "program": "dft", "energy_above_hull_meV_per_atom": 91, "magnetic_order": "antiferromagnetic"}, "notes_on_the_results": {"notes": ["By Löwdin's projections, Co1's d orbitals hold 7.80 electrons, and dxy + dx²−y² − (dxz + dyz)/2 − dz² is 0.00, with z along the axis of Vzz; Co2's d orbitals hold 7.82 electrons, and dxy + dx²−y² − (dxz + dyz)/2 − dz² is −0.16, with z along the axis of Vzz. These counts move charge from anions to cations, so they compare only between sites with like neighbours, and to about 0.03 electron. A positive imbalance makes Vzz more positive, but uneven p orbitals, which aren't counted, often outweigh it.", "At La1 and La2, a coarser mesh of k-points may change the gradient by up to a quarter, or by 0.04 × 10²¹ V/m² where it is small.", "The remaining notes are on the crystal's structure and ground state.", "In its magnetic order, a distortion strains the crystal by up to 0.4% and shifts atoms by up to 0.04 Å, which is averaged out in the structure that is given."]}, "run_times": {"this_property": ["r²SCAN single point with electric field gradients, 2 runs (14 atoms, spin-polarised): 63 s (288 k-points) and 95 s (648 k-points) on 16 vCPUs (AMD EPYC).", "r²SCAN single point (14 atoms, 288 k-points, spin-polarised): 52 s on 16 vCPUs (AMD EPYC).", "Together these used 56 vCPU-minutes."]}}